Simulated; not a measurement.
{"formula": "SrY8", "space_group": "Fmmm", "property": "magnetic ground state among collinear orders", "method": {"name": "r²SCAN", "program": "dft", "known_error": "On metals with no moment on V to Ni or in an f shell in our tests, it told rightly whether a magnet has a net moment or is an antiferromagnet in 4 of 7, gave moments to 7 of 18 that have no magnetic order, and made weak magnets' moments several times too large. Its competing phases and elements may have used any of our builds. Put on one zero, their energies agreed within 0.13 meV per atom in nine of ten, but about one magnetic run in fifty ended in another state."}, "notes": ["The moments are spins alone, and a site's is that within a sphere whose radius is about 0.4 of its atom's shortest bond.", "A label such as Y1 counts that element's sites, in the structure's order.", "The polarisation is averaged over about 0.1 eV.", "r²SCAN can give a metal moments that are too large, or that the real one lacks, and can choose the wrong order."], "caution": "Some of these results are doubtful; see the notes after them.", "values": {"magnetic_order": "ferromagnetic", "kind_of_order_is_decided_in_this_method": true, "net_moment_μB_per_formula_unit": 0.93, "magnetisation_T": 0.034, "site_moments_μB": {"Sr": 0.18, "Y1": -0.15, "Y2": 0.57, "Y3": -0.15}, "spin_polarisation_at_fermi_level_percent": 46}, "structure": {"cell": {"a": 5.299, "b": 14.756, "c": 16.218}, "sites": [["Sr", "4a", 0, 0, 0], ["Y", "8h", 0, 0.3254, 0], ["Y", "8i", 0, 0, 0.3242], ["Y", "16m", 0, 0.1719, 0.1688]], "relaxed_in": "r²SCAN", "starting_structure": "a calculated one from the Alexandria database"}, "ground_state": {"method": "r²SCAN", "program": "dft", "energy_above_hull_meV_per_atom": 115}, "notes_on_the_results": {"notes": ["By their coarse meshes of k-points, the list's energies can be several meV off.", "The crystal's relaxation began in space group I4/mmm with 9 atoms in the primitive cell, and didn't keep that symmetry.", "This is the lowest state found from 13 collinear starts. The list's distances and energies, per magnetic atom, are from rougher runs with fewer k-points, on the structure relaxed from parallel spins. With the two compared states relaxed and with the full k-points, the best other state lies 52 meV per magnetic atom higher. The list leaves out further states, from +35 up. The atoms that count as magnetic here are 1/4 of the Y."]}}